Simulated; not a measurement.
{"formula": "Ti(CO3)2", "space_group": "P2_1/c", "property": "electronic permittivity and Born charges", "method": {"name": "HSE06 perturbation theory, with the ions held, on the structure from r²SCAN", "program": "dft", "known_error": "In our tests of HSE06 on 19 crystals without moments, the electronic permittivity was typically 2% from the measured one, and at worst 35% too low."}, "notes": ["The indices and the reflectance, at normal incidence, hold well below the gap and above the vibrations, and the polarisability is by Clausius and Mossotti's relation. A single permittivity is a mean over directions, and the single index and the reflectance follow from the mean electronic permittivity. The principal indices are listed lowest first, and the birefringence is their spread.", "Tensors have x along a and y in the plane of a and b, and a Born tensor is that of the atom at its site's listed position, with a row for each direction of the field. An element's sites are numbered in the structure's order.", "The structure's stability wasn't tested in HSE06.", "The remaining notes are on the crystal's structure and ground state.", "The gap in r²SCAN is typically 20 to 30% too narrow, by our tests."], "values": {"electronic_permittivity": 3.58, "refractive_index": 1.89, "principal_refractive_indices": [1.697, 1.977, 1.984], "birefringence": 0.287, "reflectance_below_the_gap": 0.095, "electronic_polarisability_Å3_per_formula_unit": 11.5, "electronic_permittivity_tensor": [[3.93, 0, 0.1], [0, 3.91, 0], [0.1, 0, 2.89]], "born_charges_e": [{"site": "Ti", "mean": 6.37, "tensor": [[6.76, -0.87, 0.43], [1.55, 6.73, 0.88], [-0.17, 0.56, 5.61]]}, {"site": "C", "mean": 3.38, "tensor": [[4.58, 0.61, 0.15], [-0.79, 4.41, -0.85], [0.6, -2.09, 1.13]]}, {"site": "O1", "mean": -2.15, "tensor": [[-3.19, -1.42, 0.82], [-1.46, -2.19, 0.66], [0.92, 0.87, -1.06]]}, {"site": "O2", "mean": -2.33, "tensor": [[-1.33, -0.49, -0.42], [-1.02, -3.83, -1.74], [-0.6, -2.03, -1.84]]}, {"site": "O3", "mean": -2.08, "tensor": [[-3.45, -1.05, -0.76], [-1.13, -1.76, -0.59], [-0.83, -0.79, -1.04]]}]}, "structure": {"cell": {"a": 4.716, "b": 8.043, "c": 6.383, "beta": 120.23}, "sites": [["Ti", "2a", 0, 0, 0], ["C", "4e", 0.3687, 0.1926, 0.7989], ["O", "4e", 0.2077, 0.0734, 0.8235], ["O", "4e", 0.2385, 0.1622, 0.2451], ["O", "4e", 0.3503, 0.6704, 0.6759]], "relaxed_in": "r²SCAN", "starting_structure": "a calculated one from the Open Quantum Materials Database"}, "ground_state": {"method": "r²SCAN", "program": "dft", "energy_above_hull_meV_per_atom": 47, "magnetic_order": "none"}, "run_times": {"this_property": ["HSE06 single point (18 atoms, 24 k-points): 15 s on 16 vCPUs (AMD EPYC).", "HSE06 DFPT permittivity and Born charges with their ground state (18 atoms, 24 k-points): 3.9 min on 16 vCPUs (AMD EPYC).", "Together these used 67 vCPU-minutes."]}}